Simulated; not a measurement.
{"formula": "YSbS3", "space_group": "P2_1/m", "property": "point defect", "of": {"defect": "Sb vacancy"}, "method": {"name": "HSE06 supercell at one k-point, with the atoms held where r²SCAN+rVV10 left them after a search in PBEsol, and corrected for its size", "program": "VASP 6.6.1, with our DFT code for the band gap and the permittivities, our DFT code for the step to the valence-band top, and pydefect 0.10.1 for the correction", "known_error": "This sort of defect wasn't checked systematically, but donors' levels deeper than 0.1 eV were 0.3 eV from measured ones on average, and anion vacancies' 0.5 eV. Any check of this hybrid's levels against measurement, here or in the notes, used r²SCAN's step from the supercell's highest filled level to the valence-band top. None was repeated with the hybrid's own step, which is used here. That step is calculated in our DFT code, and is taken to be the same in VASP."}, "notes": ["Charges from +3 to −3 were calculated, in a supercell of 50 atoms whose images lie 11.0 Å apart. There, at one mean-value k-point, away from Γ, VASP relaxed 38 defect structures with PBEsol, and then, with r²SCAN+rVV10, the best at each charge that the defect held. A relaxation stops, often at its first step in the second functional, once it is predicted to gain under 4 meV more in the first or 8 meV in the second, and that gain is counted. One that runs out of steps may have up to 50 meV left. The size correction (after Kumagai and Oba) uses a static permittivity of 14 to 41 by axis.", "At a charge of −1 or above, the vacancy's holes can bond the anions around it in many ways. So further starting structures brought those anions together, or moved one towards the empty site. The most promising new structures, if any, were also relaxed in r²SCAN+rVV10, and count where it finds them clearly lower. A still lower one isn't ruled out.", "Only the nearest neighbours are listed, so longer bonds may be left out.", "The remaining notes are on the crystal's structure and ground state.", "Without spin–orbit coupling, a narrow gap in r²SCAN+rVV10 of a compound of Sb, Te, Hg or Tl can be too wide as well as too narrow."], "caution": "The crystal's structure or ground state is in some doubt; see the notes after the results.", "values": {"host_band_gap_eV": 1.38, "stable_charges": [1, -3], "further_charges_may_be_stable": true, "transition_levels": [{"charges": "+1/-3", "above_valence_band_eV": 0.6, "below_conduction_band_eV": 0.79}]}, "structure": {"cell": {"a": 7.529, "b": 3.992, "c": 7.664, "beta": 94.54}, "sites": [["Y", "2e", 0.0853, 0.25, 0.241], ["Sb", "2e", 0.4096, 0.25, 0.8234], ["S", "2e", 0.1298, 0.25, 0.6258], ["S", "2e", 0.462, 0.25, 0.3345], ["S", "2e", 0.8115, 0.25, 0.9727]], "relaxed_in": "r²SCAN+rVV10", "starting_structure": "a calculated one from the Alexandria database"}, "ground_state": {"method": "r²SCAN+rVV10", "program": "our DFT code", "energy_above_hull_meV_per_atom": 32, "magnetic_order": "none"}, "notes_on_the_results": {"notes": ["VASP then ran HSE06 on five of the defect's structures and on the perfect cell, with the atoms held. Those are the states that were stable in r²SCAN or might become so, and the hybrid hasn't tested any other charge. The valence-band top is the perfect cell's highest level, moved by HSE06's own step from its k-point to the true top, and the gap of 1.4 eV is HSE06's by our DFT code. These values leave out spin–orbit coupling, which narrows the ground state's gap by 0.02 eV. The step from the perfect cell's highest filled level to the valence-band top is 0.37 eV, by two HSE06 runs in our DFT code on r²SCAN+rVV10's structures: the perfect supercell at its one k-point, and the crystal's own cell on a k-mesh. Having only one k-point shifts that level, usually downwards through the exact exchange, and counting the step from it cancels that error.", "A hybrid can put a charge's structures and spins in another order than r²SCAN+rVV10 does, and tends to favour bonds between anions. So any other one that r²SCAN+rVV10 had relaxed was to be repeated too, if by r²SCAN+rVV10's differences of energy it would come within 0.2 eV of being stable in HSE06, within 0.5 eV at a charge that HSE06 hadn't yet run, or within 0.8 eV where it has more such bonds than r²SCAN+rVV10's choice. That added one run, at a charge of −1, but that changes none of the stable states. One further state at a charge of +2 was left out, since r²SCAN+rVV10 holds its carriers only loosely. It may be stable all the same.", "As the Fermi level rises through the gap, the defect's charge goes from +1 to −3. (+1/−3) lies 0.60 eV above the valence-band top and 0.79 eV below the conduction-band bottom. It takes more than one electron at once (negative U), and there the charge 0 lies 0.53 eV higher, −1 lies 0.29 eV higher and −2 lies 0.39 eV higher.", "Counting from the valence-band top, the study from r²SCAN+rVV10's energies, in the same gap, has (+1/−3) at 0.53 eV.", "At a charge of −3, its 3 nearest S (at first 2.49 to 2.56 Å away) move about 0.1 Å outwards. At a charge of +1, one S atom nearby moves 2.5 Å, into the empty site, and then has 2 S at 2.08 Å.", "The remaining notes are on the crystal's structure and ground state.", "The crystal's relaxation moved far from the starting structure.", "The crystal's strongest bonds, judged by their lengths, formed layers before its relaxation, and now form a three-dimensional network."]}, "run_times": {"this_property": ["Our DFT code, r²SCAN single point, 2 runs (10 atoms): 9 s (40 k-points) and 15 s (168 k-points) on 4 vCPUs (AMD EPYC).", "Our DFT code, r²SCAN single point with band energies (10 atoms, 40 k-points, bands at 93 k-points): 6 s on 16 vCPUs (AMD EPYC).", "Our DFT code, r²SCAN single point with band energies (10 atoms, 40 k-points, bands at 11 k-points): 7 s on 4 vCPUs (AMD EPYC).", "Our DFT code, HSE06 single point with band energies (10 atoms, 72 k-points, bands at 1 k-point): 77 s on 16 vCPUs (Intel Xeon).", "Our DFT code, r²SCAN single point with band energies (10 atoms, 96 k-points, bands at 4 k-points): 10 s on 4 vCPUs (Intel Xeon).", "Our DFT code, r²SCAN DFPT Γ-point phonons, permittivity and Born charges with their ground state (10 atoms, 90 k-points, further k-points of its own for the field's response): 66 s on 16 vCPUs (Intel Xeon).", "pydefect, finite-size charge corrections, 54 runs: 2 to 4 s each on 4 vCPUs, summing to 2.2 min.", "Our DFT code, HSE06 single point of the perfect supercell for the step to the valence-band top (50 atoms, 1 k-point): 14 s on 16 vCPUs (Intel Xeon).", "Our DFT code, HSE06 single point with band edges for the step to the valence-band top (10 atoms, 112 k-points): 18 s on 16 vCPUs (Intel Xeon).", "Its runs, timed or not, include those on the perfect crystal, and the semilocal search for the defect's structures."]}}